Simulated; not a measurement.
{"formula": "MgRhGe", "space_group": "Pnma", "property": "electric field gradients and quadrupole couplings", "method": {"name": "r²SCAN", "program": "dft", "known_error": "In our tests on 74 crystals, 83 quadrupole couplings of various elements lay typically 10% from the measured ones, and within 25% four times in five, though small ones can be far off."}, "notes": ["The gradients are for atoms at rest. Vzz is the tensor's principal value of largest size. A coupling is the size of eQVzz/h, for the isotope's tabulated quadrupole moment Q (Stone, IAEA, INDC(NDS)-0833, 2021)."], "caution": "Some of these results are doubtful; see the notes after them.", "values": {"sites": {"Mg": {"Vzz_1e21_V_per_m2": -1.12, "asymmetry": 0.02, "Vzz_axis": "towards a neighbouring Rh", "isotope": "25Mg", "quadrupole_coupling_size_MHz": 5.41, "highest_NQR_line_MHz": 1.62}, "Rh": {"Vzz_1e21_V_per_m2": -3.12, "asymmetry": 0.79}, "Ge": {"Vzz_1e21_V_per_m2": 8.87, "asymmetry": 0.21, "isotope": "73Ge", "quadrupole_coupling_size_MHz": 42.1, "highest_NQR_line_MHz": 6.98}}}, "structure": {"cell": {"a": 6.629, "b": 4.09, "c": 7.186}, "sites": [["Mg", "4c", 0.0113, 0.25, 0.1744], ["Rh", "4c", 0.1556, 0.25, 0.5463], ["Ge", "4c", 0.2892, 0.25, 0.8693]], "relaxed_in": "r²SCAN", "starting_structure": "a calculated one from the Alexandria database"}, "ground_state": {"method": "r²SCAN", "program": "dft", "energy_above_hull_meV_per_atom": 0, "magnetic_order": "none"}, "notes_on_the_results": {"notes": ["Among the atoms of Mg, Vzz lies along 2 different directions.", "At Rh and Ge, a coarser mesh of k-points may change the gradient by up to a quarter, or by 0.04 × 10²¹ V/m² where it is small."]}, "run_times": {"this_property": ["r²SCAN single point with electric field gradients (12 atoms, 924 k-points): 12 s on 16 vCPUs (AMD EPYC).", "r²SCAN single point with electric field gradients (12 atoms, 450 k-points): 29 s on 4 vCPUs (AMD EPYC).", "Together these used 5.1 vCPU-minutes."]}}